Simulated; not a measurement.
{"formula": "La5Cu2", "space_group": "C2/c", "property": "plasma frequency and Fermi velocity", "method": {"name": "r²SCAN", "program": "The DFT code and BoltzTraP2 26.3.1", "known_error": "In our tests on 28 metals, its plasma frequencies missed the measured ones by 13% in the median and were mostly too high, most of all in the magnets Fe and FeSn, at 1.7 and 2.6 times the measured."}, "notes": ["BoltzTraP2 interpolated the bands from 2905 irreducible k-points. The sums over the Fermi surface are at 300 K, without spin–orbit coupling. The plasma frequency is Drude's, unscreened. All electrons are taken to have one mean free path λ, which isn't calculated. Correlations that make electrons heavier are left out."], "values": {"plasma_frequency_eV": 1.97, "rms_fermi_velocity_1e5_m_per_s": 2.08, "resistivity_times_mean_free_path_1e-16_ohm_m2": 28.7, "lowest_plasma_frequency_eV": 1.87, "highest_plasma_frequency_eV": 2.04, "resistivity_times_mean_free_path_along_best_axis_1e-16_ohm_m2": 26.2, "resistivity_times_mean_free_path_along_worst_axis_1e-16_ohm_m2": 31.2}, "structure": {"cell": {"a": 17.628, "b": 6.851, "c": 7.118, "beta": 95.84}, "sites": [["La", "4e", 0, 0.0512, 0.25], ["La", "8f", 0.0918, 0.3918, 0.9594], ["La", "8f", 0.22, 0.063, 0.3071], ["Cu", "8f", 0.11, 0.1971, 0.567]], "relaxed_in": "r²SCAN", "starting_structure": "a calculated one from the Alexandria database"}, "ground_state": {"method": "r²SCAN", "program": "dft", "energy_above_hull_meV_per_atom": 25, "magnetic_order": "none"}, "notes_on_the_results": {"notes": ["The plasma frequency is 2.04 eV at 16° from a, 1.99 along b and 1.87 at 16° from the normal to the ab plane, with a root mean square of 1.97. On their own k-mesh, these sums have 1.05 states per eV and atom at the Fermi level.", "The resistivity times λ is 26.2 × 10⁻¹⁶ Ω m² at 5° from a, 29.1 along b and 31.2 at 5° from the normal to the ab plane, with a harmonic mean of 28.7."]}, "run_times": {"this_property": ["r²SCAN single point with band energies, 12 runs (14 atoms, 120 k-points): from 21 s (bands at 57 k-points) to 1.8 min (bands at 968 k-points) on 16 vCPUs (AMD EPYC), summing to 12 min.", "BoltzTraP2, band interpolation and Boltzmann transport, 5 runs (14 atoms, 10 bands): from 3 s (57 irreducible k-points) to 46 s (2,905 irreducible k-points) on 4 vCPUs (AMD EPYC), summing to 61 s.", "Together these used 3.4 vCPU-hours."]}}